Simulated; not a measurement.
{"series": "Films of Au (fcc) with diffuse faces", "what_changes": "the face and the current's direction", "about": "These values are gathered from the members' own records, and the series may have further members that aren't given here. A pair of members is compared in the methods that have both. The methods disagree on it if two put it in opposite orders, each by more than any stated margin, and it's otherwise too close to tell if one is within that margin. Signs are counted likewise. A percentage is null where the mean size is within the margin. Agreement between methods doesn't show that they're right.", "quantities": [{"quantity": "the resistivity at 10 nm and 295 K, in µΩ cm", "methods_and_checks": ["Plane-wave PAW DFT, on perfect crystals, each at its functional's own 0 K lattice. Each film or square line is a flawless single crystal at 295 K, with the bulk's bands, and with walls that are assumed to scatter every electron diffusely. Grain boundaries, liners, surface states and confinement are left out, so the narrowest widths only show that model's limit. It's solved in the relaxation-time approximation, in which each state takes the transport time of the nearest patch of the Fermi surface in the bulk's full Boltzmann solution for scattering by phonons. A mean is over 192 evenly spread orientations, as for long grains in series. This model passed its lab check on elemental metals' films. With diffuse faces the main method differed from 16 measured rises in resistivity of thin single-crystal films, of 6 elemental metals and nearly all from one laboratory, by 39% on average (12 too low), where our limit for passing is 50%, and gave about half of the one magnet's. It differed from 12 less certain values by a factor of 1.5 on average. An earlier study of this model missed a stricter limit on more films. Lines are unchecked. No compound has a firm check. The indices count a conventional cell whose a, b and c are 4.12, 4.12 and 4.12 Å."], "members": [{"member": "(001), with the current along [110]", "r²SCAN": 6.25, "PBEsol": 5.49, "RPBE": 6.95, "r²SCAN with spin–orbit coupling": 6.75}, {"member": "(001), with the current at right angles to [110]", "r²SCAN": 6.25, "PBEsol": 5.49, "RPBE": 6.95, "r²SCAN with spin–orbit coupling": 6.75}, {"member": "(110), with the current along [1-10]", "r²SCAN": 7.04, "PBEsol": 6.32, "RPBE": 7.72, "r²SCAN with spin–orbit coupling": 7.47}, {"member": "(110), with the current at right angles to [1-10]", "r²SCAN": 8.06, "PBEsol": 7.57, "RPBE": 8.7, "r²SCAN with spin–orbit coupling": 8.56}, {"member": "(111), with the current along [10-1]", "r²SCAN": 5.76, "PBEsol": 5.03, "RPBE": 6.43, "r²SCAN with spin–orbit coupling": 6.23}, {"member": "(111), with the current at right angles to [10-1]", "r²SCAN": 5.76, "PBEsol": 5.03, "RPBE": 6.43, "r²SCAN with spin–orbit coupling": 6.23}], "agreement": {"margin": 0.07, "all methods": {"on_each_member's_sign": {"agree": 6, "disagree": 0}, "on_each_pair's_order": {"agree": 13, "disagree": 0, "too_close_to_tell": 2}}, "PBEsol against r²SCAN": {"on_each_member's_sign": {"agree": 6, "disagree": 0}, "on_each_pair's_order": {"agree": 13, "disagree": 0, "too_close_to_tell": 2}, "mean_difference": -0.698, "mean_absolute_difference_as_percent_of_the_mean_size": 10.7, "mean_absolute_difference_in_changes_between_members_as_percent_of_their_mean_size": 9.6}, "RPBE against r²SCAN": {"on_each_member's_sign": {"agree": 6, "disagree": 0}, "on_each_pair's_order": {"agree": 13, "disagree": 0, "too_close_to_tell": 2}, "mean_difference": 0.677, "mean_absolute_difference_as_percent_of_the_mean_size": 10.4, "mean_absolute_difference_in_changes_between_members_as_percent_of_their_mean_size": 2.6}, "r²SCAN with spin–orbit coupling against r²SCAN": {"on_each_member's_sign": {"agree": 6, "disagree": 0}, "on_each_pair's_order": {"agree": 13, "disagree": 0, "too_close_to_tell": 2}, "mean_difference": 0.478, "mean_absolute_difference_as_percent_of_the_mean_size": 7.3, "mean_absolute_difference_in_changes_between_members_as_percent_of_their_mean_size": 3.1}}}]}